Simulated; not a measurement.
{"formula": "SrLaCuSeS2", "space_group": "Cmcm", "property": "refractive index and optical absorption", "method": {"name": "r²SCAN+rVV10 by independent particles, moved to HSE06's gap, without excitons, local fields, phonons or spin–orbit coupling", "program": "dft", "known_error": "In our tests on 54 crystals with direct gaps over 1.2 eV, it missed the refractive index measured below the gap by 3% on average, while Abbe numbers were about a quarter too high, and absorption near the edge was often only half the measured."}, "notes": ["r²SCAN+rVV10 misplaces the f levels of La, so the transitions from or to them are unreliable.", "The onsets share the error of HSE06's gap. In our tests on 80 compounds of Cu or Ag, HSE06 missed the measured gap by 0.35 eV on average, and was usually too narrow.", "Coordinates of k are in the reciprocal axes of the conventional cell.", "The remaining notes are on the crystal's structure and ground state.", "r²SCAN+rVV10 puts Cu's and Ag's filled d levels too high, so such a compound's gap is typically 0.6 to 1.1 eV too narrow, and can close."], "structure": {"cell": {"a": 4.081, "b": 13.135, "c": 11.086}, "sites": [["Sr", "4c", 0, 0.2392, 0.25], ["La", "4a", 0, 0, 0], ["Cu", "4c", 0, 0.5286, 0.25], ["Se", "4c", 0, 0.9163, 0.25], ["S", "8f", 0, 0.3635, 0.5847]], "relaxed_in": "r²SCAN+rVV10", "starting_structure": "a calculated one from the Open Quantum Materials Database"}, "values": {"refractive_index_at_long_wavelengths": 2.43, "electronic_permittivity": 5.91, "refractive_index_at_589_nm": 2.59, "refractive_index_at_589_nm_by_polarisation": {"along a": 2.63, "along b": 2.52, "along c": 2.64}, "birefringence_at_long_wavelengths": 0.099, "birefringence_at_589_nm": 0.116, "abbe_number": null, "onset_of_direct_absorption_at_1_per_μm_eV": 2.75, "onset_above_band_gap_eV": 0.5, "onset_of_direct_absorption_at_10_per_μm_eV": 3.75, "direct_absorption_at_589_nm_per_μm": 0, "efficiency_of_an_ideal_solar_cell_0.5_μm_thick_by_direct_absorption_percent": 6.8}, "ground_state": {"method": "r²SCAN+rVV10", "program": "dft", "energy_above_hull_meV_per_atom": 46, "magnetic_order": "none"}, "notes_on_the_results": {"notes": ["Every transition is moved up by 0.67 eV, which makes the least direct gap 2.38 eV, as in HSE06. The band gap in HSE06 is 2.25 eV, and without phonons nothing is absorbed between the two.", "The transition across r²SCAN+rVV10's least direct gap, at the zone-boundary point k = (0, 1, 0), is weak: its Kane energy 2|p|²/m is 0.03 eV, as a mean over polarisations (0.09 along a, 0.00 along b and 0.00 along c). The first transition at that point whose mean Kane energy is 1 eV or more lies 1.31 eV higher.", "Direct absorption that is under 1 per μm, but can still matter in a thick piece, begins at the least direct gap of 2.38 eV.", "Some polarisation reaches 1 per μm at 2.72 eV, and at 2.93 eV all of them do, a spread of 0.21 eV. By axis, it is first reached at 2.92 eV along a, 2.72 eV along b and 2.93 eV along c.", "Up to 9 eV, the mean ε₂, smoothed, has peaks of 9.2 at 4.3 eV, 8.1 at 6.6 eV and 7.8 at 8.0 eV.", "The mean index rises by 0.1581 from 656 to 486 nm, for an Abbe number of 10.1, which doesn't count, since the crystal absorbs at or near those wavelengths.", "Sunlight (AM1.5G) offers 9.7 mA/cm² above the band gap of 2.25 eV, of which a film 500 nm thick on a mirror, with no reflection at its front, absorbs 3.8 by direct transitions. With only the radiative loss of a perfect absorber with that gap, a film's efficiency would be 6.8%."]}, "run_times": {"this_property": ["HSE06 single point (12 atoms, 48 k-points): 24 s on 16 vCPUs (AMD EPYC).", "r²SCAN+rVV10 single point with independent-particle optics, 2 runs (12 atoms, 80 k-points): 36 s (1 k-point for the optics, 56 empty bands) and 8.9 min (89 empty bands) on 4 vCPUs (AMD EPYC).", "Together these used 44 vCPU-minutes."]}}